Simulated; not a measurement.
{"formula": "Na2LiBN2", "space_group": "C2/m", "property": "relaxed structure and formation energy", "method": {"name": "r²SCAN", "program": "dft", "known_error": "On compounds other than oxides and halides in our tests, it missed measured formation enthalpies by 0.06 eV per atom and volumes by 1.6% on average. Its competing phases and elements may have used any of our builds. Put on one zero, their energies agreed within 0.13 meV per atom in nine of ten, but about one magnetic run in fifty ended in another state."}, "notes": ["A learned potential took the relaxation's first steps, and DFT finished it. No distortion of lower symmetry was looked for, except any that an order of spins or orbitals brings, so the crystal may be unstable against one.", "The hull is built from a list of measured and predicted phases of these elements, in the same method. Most of those were relaxed by a learned potential and then loosely by DFT, which in a few left the potential's cell as it was.", "A label such as Na1 counts that element's sites, in the structure's order.", "The formation energy is relative to bcc Na, bcc Li, α-rhombohedral B and N₂ molecules.", "Our list of phases has no other structure of this formula, so none was compared.", "The gap in r²SCAN is typically 20 to 30% too narrow, by our tests."], "values": {"formation_energy_eV_per_atom": -0.731, "energy_above_hull_meV_per_atom": 31, "cohesive_energy_eV_per_atom": 3.98, "band_gap_eV": 2.44, "gap_is_direct": false, "least_direct_gap_eV": 2.62, "density_g_per_cm3": 2.15, "volume_Å3_per_atom": 11.79, "magnetic_order": "none", "dimensions_of_bonding": 3, "is_polar": false, "nearest_neighbours_Å": {"B–N": 1.34, "Li–N": 2.16, "Na–N": 2.39}, "neighbours": {"Na1": "4 N (1 at 2.39, 1 at 2.46 and 2 at 2.61 Å) and 2 B at 2.58 Å [1 more B at 2.99 Å]", "Na2": "3 N (2 at 2.41 and 1 at 2.60 Å) and 3 Li (2 at 2.51 and 1 at 2.61 Å) [2 more N at 2.78 Å]", "Li": "4 N (3 at 2.16 and 1 at 2.18 Å) [LiN₄, with angles of 99, 104, 112 and 126°]", "B1 and B2": "2 N at 1.34 to 1.35 Å (180° apart)", "N1": "1 B at 1.35 Å, 3 Li at 2.16 Å and 2 Na at 2.46 and 2.60 Å", "N2": "1 B at 1.34 Å, 1 Li at 2.18 Å and 5 Na (1 at 2.39, 2 at 2.41 and 2 at 2.61 Å)"}, "shortest_distances_of_other_pairs_Å": {"Li–Li": 2.82, "Na–Na": 3.07}, "lowest_mixture_of_other_formulas": [{"formula": "Na3BN2", "space_group": "P2_1/c", "share_of_atoms": 0.5, "formation_energy_eV_per_atom": -0.646, "structure_is_from": "the Materials Project"}, {"formula": "NaLi2BN2", "space_group": "Pnnm", "share_of_atoms": 0.5, "formation_energy_eV_per_atom": -0.879, "structure_is_from": "Alexandria"}], "energy_above_that_mixture_meV_per_atom": 31}, "structure": {"cell": {"a": 9.856, "b": 3.841, "c": 8.651, "beta": 120.2}, "sites": [["Na", "4i", 0.1052, 0, 0.3896], ["Na", "4i", 0.2825, 0, 0.7999], ["Li", "4i", 0.3423, 0, 0.1299], ["B", "2a", 0, 0, 0], ["B", "2d", 0, 0.5, 0.5], ["N", "4i", 0.0953, 0, 0.9304], ["N", "4i", 0.3453, 0, 0.3841]], "relaxed_in": "r²SCAN", "before_relaxation": {"source": "a calculated one, made by putting other elements into a structure from the Materials Project or the Crystallography Open Database and relaxing it with the learned potential PET-OMat", "space_group": "C2/m", "cell": {"a": 9.693, "b": 3.923, "c": 8.815, "beta": 119.07}, "sites": [["Na", "4i", 0.1008, 0, 0.3858], ["Na", "4i", 0.2799, 0, 0.7968], ["Li", "4i", 0.3412, 0, 0.1253], ["B", "2a", 0, 0, 0], ["B", "2d", 0, 0.5, 0.5], ["N", "4i", 0.0966, 0, 0.9292], ["N", "4i", 0.3461, 0, 0.3787]]}}, "notes_on_the_results": {"notes": ["Through its 4 N, Na1 shares edges with 3 Na, and corners with 7 Na (Na–N–Na 80 to 157°) and 6 Li. Through its 3 N, Na2 shares edges with 1 Na and 2 Li, and corners with 7 Na (Na–N–Na 80 to 157°) and 1 Li. Through its 4 N, Li shares edges with 2 Na and 2 Li, and corners with 7 Na and 2 Li (Li–N–Li 126°). That count leaves out B.", "No moments survive from a start with parallel spins.", "The band gap is indirect, from the zone-boundary point k = (1, 0, 0) to Γ. The least direct gap lies at Γ. Here k is in the reciprocal axes of the conventional cell."]}, "run_times": {"relaxation_and_ground_state": ["The learned potential PET-MAD, first guess at the structure, which DFT may not use (12 atoms): 11 s on 4 vCPUs (Intel Xeon).", "r²SCAN single point, 2 runs (12 atoms): 7 s (72 k-points, spin-polarised) and 15 s (288 k-points) on 4 vCPUs (Intel Xeon).", "r²SCAN relaxation (12 atoms, 72 k-points, 6 steps): 12 s on 4 vCPUs (Intel Xeon).", "r²SCAN single point with band energies (12 atoms, 72 k-points, bands at 140 k-points): 9 s on 16 vCPUs (Intel Xeon).", "r²SCAN single point with band energies (12 atoms, 72 k-points, bands at 20 k-points): 12 s on 4 vCPUs (Intel Xeon).", "Together these used 6.2 vCPU-minutes."]}}